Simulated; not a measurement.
{"formula": "KTlAg2Cl6", "space_group": "R3", "property": "orbital make-up of the electronic states", "method": {"name": "r²SCAN+rVV10, with Löwdin's projections of the states", "program": "our DFT code", "known_error": "In our tests on 61 crystals, our DFT code and VASP agreed within 0.05 eV on a centre and 1 point on a share nine times in ten, but another choice of orbitals often changes a share by 10 to 60% of itself, and typically moves a centre by 0.1 eV, or by 0.3 for an early metal's d and 0.7 for a metal's p."}, "notes": ["Our DFT code projects the states on free atoms' orbitals, made orthogonal by Löwdin's method, and our own script averages over energy, so counts and shares are approximate.", "A shell's centre is the mean energy of the middle 80% of its filled states, over all its element's atoms, and its marks are the means around their 10% and 90% points. Its count includes its share of the bonds, so a formally empty shell has one too.", "Energies are from the valence-band top, and states are counted down to −12 eV, or −17 for K 3p, Tl 6s, Tl 6p and Cl 3p. A shell may have gaps between its marks, so its centre is a mean and needn't be a level. Weight in a distant band can pull a mark far out, and the centre too.", "The shares of the highest filled and the lowest empty state are means over any states that are degenerate with them. Those within 0.3 eV can differ, since a flatter band nearby can outweigh that state.", "The rest of the states lies in shells that aren't named, such as most elements' outer s, or in no orbital, as between the atoms. Most metals' empty p shells aren't projected on, so their neighbours' counts and shares take in part of that weight.", "These states are calculated without spin–orbit coupling, which would split Tl 6p.", "The remaining notes are on the crystal's structure and ground state.", "r²SCAN+rVV10 puts Cu's and Ag's filled d levels too high, so such a compound's gap is typically 1 to 2 eV too narrow, and can close."], "structure": {"cell": {"a": 6.911, "c": 18.969}, "sites": [["K", "3a", 0, 0, 0], ["Tl", "3a", 0, 0, 0.4815], ["Ag", "3a", 0, 0, 0.2888], ["Ag", "3a", 0, 0, 0.8081], ["Cl", "9b", 0.011, 0.3434, 0.2202], ["Cl", "9b", 0.0157, 0.6075, 0.0599]], "relaxed_in": "r²SCAN+rVV10", "starting_structure": "a calculated one from the Alexandria database"}, "values": {"filled_shells": {"K 3p": {"electrons_per_atom": 6.0, "centre_eV": -12.54, "lower_mark_eV": -12.6, "upper_mark_eV": -12.5}, "Tl 6s": {"electrons_per_atom": 1.1, "centre_eV": -6.94, "lower_mark_eV": -13.2, "upper_mark_eV": -5.1}, "Tl 6p": {"electrons_per_atom": 1.3, "centre_eV": null, "lower_mark_eV": null, "upper_mark_eV": -2.8}, "Ag 4d": {"electrons_per_atom": 9.9, "centre_eV": -2.0, "lower_mark_eV": -3.7, "upper_mark_eV": -0.7}, "Cl 3p": {"electrons_per_atom": 5.5, "centre_eV": -2.84, "lower_mark_eV": -4.5, "upper_mark_eV": -1.2}}, "shares_within_0.3_eV_of_the_valence_band_top_percent": {"Ag 4d": 50, "Cl 3p": 48, "the rest": 1}, "shares_within_0.3_eV_of_the_conduction_band_bottom_percent": {"Cl 3p": 43, "Tl 6s": 39, "Ag 4d": 2, "Tl 6p": 1, "the rest": 15}, "shares_of_the_highest_filled_state_percent": {"Cl 3p": 50, "Ag 4d": 49, "the rest": 1}, "shares_of_the_lowest_empty_state_percent": {"Tl 6s": 35, "Cl 3p": 34, "Ag 4d": 2, "Tl 6p": 1, "the rest": 28}}, "ground_state": {"method": "r²SCAN+rVV10", "program": "our DFT code", "energy_above_hull_meV_per_atom": 33, "magnetic_order": "none"}, "notes_on_the_results": {"notes": ["Part of Tl 6p lies far down, among the s bands, which pull its lower mark down to −15.2 eV, and can pull its centre too, which comes out at −8.12 eV, so neither is given as a value.", "The highest energy at which K 3p holds most of the states is −12.49 eV, and the next band begins 1.10 eV above that."]}, "run_times": {"this_property": ["Our DFT code, r²SCAN+rVV10 single point with density of states (10 atoms, 5×5×5 k-mesh, 10×10×10 k-mesh for the density of states): 68 s on 16 vCPUs (Intel Xeon)."]}}